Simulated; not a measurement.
{"formula": "MnGe2O6", "space_group": "C2/c", "property": "effective masses", "method": {"name": "r²SCAN+U without spin–orbit coupling or phonons, as the bare bands' conductivity masses, averaged over each edge's carriers at 300 K", "program": "The DFT code and BoltzTraP2 26.3.1"}, "notes": ["A carrier's mass is the harmonic mean over directions.", "The distance to the next band is the least at one k-point, among the states within 0.1 eV of the edge.", "The moments are held in their order, which a real crystal may have lost at 300 K. Another order, even of nearly the same energy, can halve or double a heavy mass.", "These masses can depend strongly on the U, and with the same U two codes differed by a quarter in one of our tests. Real carriers in such a crystal may hop as small polarons, which are left out.", "The remaining notes are on the crystal's structure and ground state.", "In our tests on oxides, the gap in r²SCAN with a U missed measured ones by 0.5 eV on average, and was about as often too wide as too narrow.", "r²SCAN+U can choose the wrong magnetic order, or give one to a crystal that really has none."], "caution": "Some of these results are doubtful; see the notes after them.", "values": {"electron_mass_mₑ": 5.0, "electron_masses_by_direction_mₑ": {"at 7° from a": 3.1, "along b": 6.2, "at 7° from the normal to the ab plane": 8.2}, "electron_density_of_states_mass_mₑ": 5.0, "effective_density_of_conduction_states_at_300_K_per_cm3": 2.8e+20, "distance_to_the_next_conduction_band_of_its_spin_eV": 0.01, "hole_mass_mₑ": 6.1, "hole_masses_by_direction_mₑ": {"along b": 4.7, "at 5° from c": 5.4, "at 5° from the normal to the bc plane": 10}, "hole_density_of_states_mass_mₑ": 6.7, "effective_density_of_valence_states_at_300_K_per_cm3": 4.3e+20, "distance_to_the_next_valence_band_of_its_spin_eV": 0.0}, "structure": {"cell": {"a": 9.773, "b": 8.612, "c": 5.468, "beta": 110.9}, "sites": [["Mn", "4e", 0, 0.0864, 0.25], ["Ge", "8f", 0.2022, 0.4066, 0.2599], ["O", "8f", 0.1022, 0.0793, 0.6276], ["O", "8f", 0.1331, 0.4743, 0.9418], ["O", "8f", 0.1465, 0.2139, 0.2416]], "relaxed_in": "r²SCAN+U (U = 1.7 eV on Mn)", "starting_structure": "a calculated one from the Alexandria database"}, "ground_state": {"method": "r²SCAN+U", "program": "dft", "energy_above_hull_meV_per_atom": 122, "magnetic_order": "antiferromagnetic"}, "notes_on_the_results": {"notes": ["The magnetic cell is twice as large as the crystal's primitive cell. That folds the bands, so the next band can be the same one, brought from another wavevector.", "The remaining notes are on the crystal's structure and ground state.", "Another structure of this formula, one from Alexandria in space group P4_2/mnm, lies 122 meV per atom below the crystal.", "In rougher runs, whose k-points may differ, another magnetic order lies only 1.2 meV per Mn above the one that is given, and has a gap in r²SCAN+U that is about 0.3 eV narrower."], "on_the_method": {"known_error": "We have no test on magnets or on bands as narrow as its electrons' and holes', whose masses depend strongly on the functional and the U, and whose real carriers often hop as small polarons."}}, "run_times": {"this_property": ["r²SCAN+U single point with band energies, 6 runs (36 atoms, 112 k-points, spin-polarised): from 20 s (bands at 5 k-points) to 3.4 min (bands at 320 k-points) on 16 vCPUs, summing to 10 min.", "BoltzTraP2, band interpolation and Boltzmann transport (36 atoms, 26 bands, 427 irreducible k-points): 28 s on 4 vCPUs (AMD EPYC).", "Together these used 2.8 vCPU-hours."]}}